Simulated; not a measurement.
{"formula": "HfFeB2", "space_group": "Pnma", "property": "magnetic ground state among collinear orders", "method": {"name": "r²SCAN", "program": "dft", "known_error": "On metals of V to Ni other than oxides and halides in our tests, it told rightly whether a magnet has a net moment or is an antiferromagnet in 82 of 96, made strong magnets' net moments 14% too large on average, and gave moments to 13 of 22 that have no magnetic order. Its competing phases and elements may have used any of our builds. Put on one zero, their energies agreed within 0.13 meV per atom in nine of ten, but about one magnetic run in fifty ended in another state."}, "notes": ["The moments are spins alone, and a site's is that within a sphere whose radius is about 0.4 of its atom's shortest bond.", "The values with spin–orbit coupling rest on a further run, with no atom moved and the spins started along c. All the others leave it out.", "Moments that are too large can reverse the polarisation's sign, as they do in iron.", "r²SCAN puts the magnetic metals Cr, Fe and Co too low in energy beside many of their compounds, so one that has been made can seem unstable, most of all where that element is among its competing phases.", "In our tests r²SCAN made most magnetic metals' net moments too large, a few by over half. A weak moment can be several times too large, and even a large one may not be real."], "caution": "Some of these results are doubtful; see the notes after them.", "structure": {"cell": {"a": 5.606, "b": 3.283, "c": 9.04}, "sites": [["Hf", "4c", 0.1252, 0.25, 0.1374], ["Fe", "4c", 0.1253, 0.25, 0.4427], ["B", "4c", 0.0315, 0.25, 0.6744], ["B", "4c", 0.2124, 0.25, 0.8356]], "relaxed_in": "r²SCAN", "starting_structure": "a calculated one from the Alexandria database"}, "values": {"magnetic_order": "ferromagnetic", "kind_of_order_is_decided_in_this_method": true, "net_moment_μB_per_formula_unit": 1.78, "magnetisation_T": 0.5, "site_moments_μB": {"Hf": -0.03, "Fe": 1.77}, "spin_polarisation_at_fermi_level_percent": -28, "with_spin_orbit": {"sizes_of_spin_moments_μB": {"Fe": 1.78}, "net_spin_moment_μB_per_formula_unit": 1.79}, "without_it_on_the_same_k_points": {"sizes_of_spin_moments_μB": {"Fe": 1.78}, "net_spin_moment_μB_per_formula_unit": 1.79}, "list_of_orders": [{"order": "parallel spins", "energy_meV_per_magnetic_atom": 0}, {"order": "spins opposed in none of the Fe–Fe pairs at 2.40 Å, all at 4.47 Å and all at 6.22 Å", "energy_meV_per_magnetic_atom": 18.6}, {"order": "spins opposed in none of the Fe–Fe pairs at 2.40 Å, half at 4.47 Å and half at 6.22 Å", "energy_meV_per_magnetic_atom": 23}, {"order": "spins opposed in half of the Fe–Fe pairs at 2.40 Å, all at 4.47 Å and none at 6.22 Å", "energy_meV_per_magnetic_atom": 111}, {"order": "spins opposed in all of the Fe–Fe pairs at 2.40 Å, none at 4.47 Å and none at 6.22 Å", "energy_meV_per_magnetic_atom": 179}]}, "ground_state": {"method": "r²SCAN", "program": "dft", "energy_above_hull_meV_per_atom": 159}, "notes_on_the_results": {"notes": ["By their coarse meshes of k-points, the list's energies can be several meV off.", "The polarisation is averaged over about 0.1 eV, and is negative since it favours the minority spin.", "This is the lowest state found from 18 collinear starts. The list's distances and energies, per Fe, are from rougher runs with fewer k-points, on the structure relaxed from parallel spins. With the two compared states relaxed and with the full k-points, the best other state lies 15.9 meV per Fe higher. The list leaves out further states, from +115 up."]}}